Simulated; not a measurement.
{"formula": "Er(OH)3", "space_group": "P6_3/m", "property": "refractive index and optical absorption", "method": {"name": "r²SCAN by independent particles, moved to HSE06's gap, without excitons, local fields, phonons or spin–orbit coupling", "program": "our DFT code"}, "notes": ["The 4f electrons of Er are held in the core, so every transition from or to them is missing, and the real crystal can absorb light below these onsets.", "The remaining notes are on the crystal's structure and ground state.", "Er is calculated as trivalent, with its 4f electrons held in the core, so their moment and levels are left out. Its PAW file is pslibrary's, regenerated with an added f projector that was set by agreement with VASP.", "The gap in r²SCAN is usually too narrow, but the 4f levels that are left out, above all Pr's and Tb's, can really lie inside a wide gap, and make the real one narrower still."], "caution": "The crystal's structure or ground state is in some doubt; see the notes after the results.", "values": {"refractive_index_at_long_wavelengths": 1.73, "electronic_permittivity": 3.0, "refractive_index_at_589_nm": 1.75, "refractive_index_at_589_nm_by_polarisation": {"across c": 1.74, "along c": 1.76}, "birefringence_at_long_wavelengths": 0.019, "birefringence_at_589_nm": 0.022, "abbe_number": 63, "onset_of_direct_absorption_at_1_per_μm_eV": 5.57, "onset_above_band_gap_eV": 0.06, "onset_of_direct_absorption_at_10_per_μm_eV": 6.62, "direct_absorption_at_589_nm_per_μm": 0, "efficiency_of_an_ideal_solar_cell_0.5_μm_thick_by_direct_absorption_percent": 0.0}, "structure": {"cell": {"a": 6.216, "c": 3.474}, "sites": [["Er", "2c", "1/3", "2/3", 0.25], ["O", "6h", 0.3968, 0.0848, 0.25], ["H", "6h", 0.277, 0.1397, 0.25]], "relaxed_in": "r²SCAN", "starting_structure": "a measured one from the Crystallography Open Database"}, "ground_state": {"method": "r²SCAN", "program": "our DFT code", "energy_above_hull_meV_per_atom": 0, "magnetic_order_without_4f_moments": "none"}, "notes_on_the_results": {"notes": ["Every transition is moved up by 1.14 eV, which makes the least direct gap 5.51 eV, as in HSE06. That is also its band gap.", "The transition across r²SCAN's least direct gap, at Γ, is allowed: its Kane energy 2|p|²/m is 1.69 eV, as a mean over polarisations (0.00 across c and 5.1 along c).", "Some polarisation reaches 1 per μm at 5.52 eV, and at 6.26 eV all of them do, a spread of 0.74 eV. By axis, it is first reached at 6.26 eV across c and 5.52 eV along c.", "Up to 13 eV, the mean ε₂, smoothed, has peaks of 0.62 at 6.8 eV, 5.0 at 10.9 eV and 5.0 at 11.8 eV.", "The onsets share the error of HSE06's gap. In our tests on crystals other than halides to which it gave 4 to 6 eV, HSE06 missed 14 measured band gaps by 0.4 eV on average, nearly always too narrow, and 28 edges of absorption by as much, either way.", "The remaining notes are on the crystal's structure and ground state.", "Learned potentials relaxed some other structures of this formula and put them higher, and DFT didn't calculate them, so one may still be lower."], "on_the_method": {"known_error": "We have no test with 4f electrons held in the core, and in our tests on 54 other crystals with direct gaps over 1.2 eV, it missed the refractive index measured below the gap by 3% on average."}}, "run_times": {"this_property": ["Our DFT code, HSE06 single point with band energies (14 atoms, 54 k-points, bands at 1 k-point): 15 s on 16 vCPUs (AMD EPYC).", "Our DFT code, r²SCAN single point with independent-particle optics, 2 runs (14 atoms, 200 k-points): 8 s (1 k-point for the optics, 31 empty bands) and 3.6 min (42 empty bands) on 4 vCPUs (AMD EPYC).", "Together these used 19 vCPU-minutes."]}}